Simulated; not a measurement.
{"formula": "BaSrCeBiO6", "space_group": "P-1", "property": "relaxed structure and formation energy", "method": {"name": "r²SCAN", "program": "dft", "known_error": "On oxides and halides in our tests, it missed measured formation enthalpies by 0.07 eV per atom and volumes by 1% on average. Its competing phases and elements may have used any of our builds. Put on one zero, their energies agreed within 0.13 meV per atom in nine of ten, but about one magnetic run in fifty ended in another state."}, "notes": ["A learned potential took the relaxation's first steps, and DFT finished it. No distortion of lower symmetry was looked for, except any that an order of spins or orbitals brings, so the crystal may be unstable against one.", "The values with spin–orbit coupling rest on a further run, with no atom moved. All the others leave it out. In our tests on four compounds of Pb, formation energies lay 0.12 eV per atom below measured enthalpies on average without the coupling, and 0.03 below with it.", "The hull is built from a list of measured and predicted phases of these elements, in the same method. Most of those were relaxed by a learned potential and then loosely by DFT, which in a few left the potential's cell as it was.", "Without spin–orbit coupling, which lowers free atoms of Tl, Pb, Bi and Po, the cohesive energy is too high.", "A label such as Ce1 counts that element's sites, in the structure's order.", "The relaxed crystal is itself among the listed phases, one from the Materials Project."], "caution": "Some of these results are doubtful; see the notes after them.", "values": {"formation_energy_eV_per_atom": -2.688, "energy_above_hull_meV_per_atom": 35, "cohesive_energy_eV_per_atom": 5.4, "band_gap_eV": 0.66, "gap_is_direct": false, "least_direct_gap_eV": 0.84, "density_g_per_cm3": 6.78, "volume_Å3_per_atom": 16.4, "magnetic_order": "none", "formation_energy_with_spin_orbit_eV_per_atom": -2.641, "band_gap_with_spin_orbit_eV": 0.66, "least_direct_gap_with_spin_orbit_eV": 0.8, "dimensions_of_bonding": 3, "is_polar": false, "nearest_neighbours_Å": {"Bi–O": 2.12, "Ce–O": 2.13, "Sr–O": 2.5, "Ba–O": 2.61}, "neighbours": {"Ba": "10 O at 2.61 to 3.50 Å [2 more O at 3.76 to 3.84 Å]", "Sr": "8 O at 2.50 to 3.21 Å [1 more O at 3.57 Å]", "Ce1 and Ce2": "6 O at 2.13 to 2.39 Å [CeO₆ octahedron, angles 86 to 94°]", "Bi1": "6 O (2 at 2.12 and 4 at 2.14 Å) [BiO₆ octahedron]", "Bi2": "6 O (2 at 2.31 and 4 at 2.34 Å) [BiO₆ octahedron, angles 87 to 93°]", "O1 and O3": "1 Bi at 2.12 to 2.14 Å, 1 Ce at 2.31 to 2.39 Å, 1 Sr at 2.57 to 2.84 Å and 2 Ba (1 at 2.76 to 2.91 and 1 at 3.13 to 3.44 Å)", "O2": "1 Ce at 2.18 Å, 1 Bi at 2.31 Å, 2 Ba at 2.61 and 2.98 Å and 1 Sr at 2.96 Å", "O4 and O5": "1 Bi at 2.14 to 2.34 Å, 1 Ce at 2.20 to 2.34 Å, 2 Sr (1 at 2.50 to 2.65 and 1 at 3.08 to 3.21 Å) and 1 Ba at 2.86 to 2.99 Å", "O6": "1 Ce at 2.13 Å, 1 Bi at 2.34 Å, 1 Sr at 2.62 Å and 1 Ba at 2.68 Å"}, "shortest_distances_of_other_pairs_Å": {"Sr–Bi": 3.57, "Sr–Ce": 3.59, "Ba–Ce": 3.61, "Ba–Bi": 3.63}, "lowest_mixture_of_other_formulas": [{"formula": "Ba4SrBi3O12", "space_group": "C2/m", "share_of_atoms": 0.4, "formation_energy_eV_per_atom": -2.151, "structure_is_by_analogy": true}, {"formula": "CeO2", "space_group": "Fm-3m", "share_of_atoms": 0.18, "formation_energy_eV_per_atom": -3.718, "structure_is_from": "the Materials Project"}, {"formula": "Sr2Bi2O5", "space_group": "Pnma", "share_of_atoms": 0.18, "formation_energy_eV_per_atom": -2.13, "structure_is_from": "the Materials Project"}, {"formula": "Sr2CeO4", "space_group": "Pbam", "share_of_atoms": 0.14, "formation_energy_eV_per_atom": -3.335, "structure_is_from": "the Materials Project"}, {"formula": "BaCeO3", "space_group": "Pnma", "share_of_atoms": 0.1, "formation_energy_eV_per_atom": -3.428, "structure_is_from": "the Materials Project"}], "energy_above_that_mixture_meV_per_atom": 35}, "structure": {"cell": {"a": 6.089, "b": 6.206, "c": 8.68, "alpha": 89.92, "beta": 89.91, "gamma": 89.84}, "sites": [["Ba", "2i", 0.0065, 0.5337, 0.7526], ["Sr", "2i", 0.4845, 0.0422, 0.752], ["Ce", "1a", 0, 0, 0], ["Ce", "1h", 0.5, 0.5, 0.5], ["Bi", "1b", 0, 0, 0.5], ["Bi", "1e", 0.5, 0.5, 0], ["O", "2i", 0.0981, 0.0095, 0.2662], ["O", "2i", 0.1932, 0.2894, 0.9603], ["O", "2i", 0.2107, 0.2682, 0.542], ["O", "2i", 0.2724, 0.794, 0.5544], ["O", "2i", 0.2958, 0.8107, 0.9472], ["O", "2i", 0.4254, 0.5465, 0.2629]], "relaxed_in": "r²SCAN", "before_relaxation": {"source": "a calculated one from the Materials Project", "space_group": "P-1", "cell": {"a": 6.144, "b": 6.279, "c": 8.776, "alpha": 89.71, "beta": 89.78, "gamma": 89.85}, "sites": [["Ba", "2i", 0.0073, 0.5359, 0.7528], ["Sr", "2i", 0.4849, 0.0421, 0.7532], ["Ce", "1a", 0, 0, 0], ["Ce", "1h", 0.5, 0.5, 0.5], ["Bi", "1b", 0, 0, 0.5], ["Bi", "1e", 0.5, 0.5, 0], ["O", "2i", 0.0999, 0.0121, 0.2637], ["O", "2i", 0.1986, 0.2835, 0.9577], ["O", "2i", 0.2073, 0.2761, 0.5403], ["O", "2i", 0.2804, 0.7989, 0.555], ["O", "2i", 0.2921, 0.8076, 0.9457], ["O", "2i", 0.4272, 0.5482, 0.2631]]}}, "notes_on_the_results": {"notes": ["With a gap as narrow as this crystal's, r²SCAN can put the wrong valley lowest, as it does in Ge.", "Through its 10 O, Ba shares faces with 1 Sr, 2 Ce and 2 Bi, edges with 2 Ba, 2 Sr, 2 Ce and 2 Bi, and corners with 4 Ba and 5 Sr. Through its 8 O, Sr shares faces with 1 Ba, 1 Ce and 1 Bi, edges with 2 Ba, 2 Sr, 2 Ce and 2 Bi, and corners with 5 Ba, 1 Ce and 1 Bi. Through its 6 O, Ce1 shares faces with 2 Ba, edges with 2 Ba and 4 Sr, and corners with 6 Bi. Through its 6 O, Ce2 shares faces with 2 Ba and 2 Sr, edges with 2 Ba, and corners with 2 Sr and 6 Bi. Through its 6 O, Bi1 shares faces with 2 Ba, edges with 2 Ba and 4 Sr, and corners with 6 Ce. Through its 6 O, Bi2 shares faces with 2 Ba and 2 Sr, edges with 2 Ba, and corners with 2 Sr and 6 Ce.", "The formation energy is relative to bcc Ba, fcc Sr (ferromagnetic in r²SCAN, unlike the real metal; the moments lower that metal by about 8 meV per Sr atom), fcc Ce, rhombohedral Bi and O₂ molecules.", "Learned potentials relaxed some other structures of this formula and put them higher, and DFT didn't calculate them, so one may still be lower. The nearest are in space groups P222 and F-43m, and are estimated to lie about 25 and 90 meV per atom higher.", "No moments survive from a start with parallel spins.", "The band gap is indirect, from the zone-boundary point k = (0.5, 0, 0.5) to the zone-boundary point k = (0.5, 0.5, 0). The least direct gap lies at the zone-boundary point k = (0.5, 0, 0.5). Here k is in the reciprocal axes of the conventional cell.", "Spin–orbit coupling changes the gap by at most a third, and on average narrows the direct gaps by under a third of the least one, so the bands are taken not to be inverted by it.", "At its size, the gap in r²SCAN is typically 20 to 40% too narrow, by our tests, and can be under half the real one."]}, "run_times": {"relaxation_and_ground_state": ["The learned potential PET-MAD, first guess at the structure, which DFT may not use (20 atoms): 15 s on 4 vCPUs (Intel Xeon).", "r²SCAN single point, 3 runs (20 atoms): from 29 s (36 k-points, spin-polarised) to 71 s (144 k-points) on 4 vCPUs (Intel Xeon), summing to 2.5 min.", "r²SCAN single point (20 atoms, 108 k-points): 16 s on 16 vCPUs (Intel Xeon).", "r²SCAN relaxation (20 atoms, 60 k-points, 10 steps): 31 s on 16 vCPUs (AMD EPYC).", "r²SCAN single point with band energies (20 atoms, 72 k-points, bands at 224 k-points): 4 s on one H100 GPU.", "r²SCAN single point with band energies, 2 runs (20 atoms, 72 k-points): 17 s (bands at 30 k-points) and 18 s (bands at 45 k-points) on 16 vCPUs (Intel Xeon).", "r²SCAN+SOC single point with band energies (20 atoms, 36 k-points, bands at 12 k-points): 1.8 min on 4 vCPUs (Intel Xeon Platinum 8488C).", "r²SCAN+SOC single point with band energies (20 atoms, 36 k-points, with a search for the band edges over many further k-points): 33 s on 16 vCPUs (Intel Xeon).", "Together these used 49 vCPU-minutes and 4 s of an H100."]}}